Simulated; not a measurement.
{"formula": "YNi5", "space_group": "P6/mmm", "property": "orbital make-up of the electronic states", "method": {"name": "r²SCAN, with Löwdin's projections of the states", "program": "our DFT code", "known_error": "In our tests on 61 crystals, our DFT code and VASP agreed within 0.05 eV on a centre and 1 point on a share nine times in ten, but another choice of orbitals often changes a share by 10 to 60% of itself, and typically moves a centre by 0.1 eV, or by 0.3 for an early metal's d and 0.7 for a metal's p."}, "notes": ["Our DFT code projects the states on free atoms' orbitals, made orthogonal by Löwdin's method, and our own script averages over energy, so counts and shares are approximate.", "A shell's centre is the mean energy of the middle 80% of its filled states, over all its element's atoms, and its marks are the means around their 10% and 90% points. Its count includes its share of the bonds, so a formally empty shell has one too.", "Energies are from the Fermi level, and states are counted down to −12 eV, or −17 for Y 4d. A shell may have gaps between its marks, so its centre is a mean and needn't be a level. Weight in a distant band can pull a mark far out, and the centre too.", "Densities of states are of both spins, and are converged to about 5%, except beside narrow peaks and in dips. Those at the Fermi level are averaged over about 0.1 eV, so beside a steep edge they take in its tail.", "The rest of the states lies in shells that aren't named, such as most elements' outer s, or in no orbital, as between the atoms. Most metals' empty p shells aren't projected on, so their neighbours' counts and shares take in part of that weight.", "The d shell of Y is wide enough to take in part of the neighbours' states, so its weight in the filled states and at the Fermi level can be too high.", "The remaining notes are on the crystal's structure and ground state.", "r²SCAN can give a metal moments that are too large, or that the real one lacks, and can choose the wrong order."], "values": {"filled_shells": {"Y 4d": {"electrons_per_atom": 2.3, "centre_eV": -2.83, "lower_mark_eV": -5.1, "upper_mark_eV": -0.8}, "Ni 3d": {"electrons_per_atom": 8.8, "centre_eV": -1.99, "lower_mark_eV": -3.6, "upper_mark_eV": -0.6}}, "states_at_the_fermi_level_per_eV_per_atom": 0.72, "mean_states_per_eV_per_atom_in_ranges_from_the_fermi_level": {"−1.5 to 0 eV": 2.02, "−0.3 to 0 eV": 0.8, "0 to 0.3 eV": 0.71, "0 to 1.5 eV": 0.58}, "shares_at_the_fermi_level_percent": {"Ni 3d": 80, "Y 4d": 6, "the rest": 14}, "states_at_the_fermi_level_per_eV_per_atom_of_its_element": {"Y 4d": 0.24, "Ni 3d": 0.69}}, "structure": {"cell": {"a": 4.842, "c": 3.914}, "sites": [["Y", "1a", 0, 0, 0], ["Ni", "2c", "1/3", "2/3", 0], ["Ni", "3g", 0.5, 0, 0.5]], "relaxed_in": "r²SCAN", "starting_structure": "a measured one from the Crystallography Open Database"}, "ground_state": {"method": "r²SCAN", "program": "our DFT code", "energy_above_hull_meV_per_atom": 0, "magnetic_order": "ferromagnetic"}, "notes_on_the_results": {"notes": ["Within 1.5 eV of the Fermi level the density of states, per eV and atom and averaged over about 0.1 eV, is highest (2.84) at −0.95 eV. Within 1.5 eV of the Fermi level it is lowest (0.40) at +0.90 eV."]}, "run_times": {"this_property": ["Our DFT code, r²SCAN single point with density of states (6 atoms, 9×9×9 k-mesh, 4,352-point k-mesh for the density of states, spin-polarised): 14 s on 16 vCPUs (AMD EPYC)."]}}